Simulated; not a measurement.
{"formula": "FeGa2VO6", "space_group": "C2/c", "property": "Bader charges", "method": {"name": "r²SCAN+U (U = 2.5 eV on Fe and 1 eV on V), with Bader's analysis of the density", "program": "our DFT code", "known_error": "In our tests on over 100 crystals, our DFT code's and VASP's mean charges of an element differed by 0.01 e in the median, and by about 0.3 e at most, in perchlorates, where our DFT code's match a calculation with all the electrons."}, "notes": ["Sites are numbered by element in the order of the structure's list, and are given only where an element's atoms differ by 0.05 e or more.", "A Bader charge is not an oxidation state: in a salt it's usually smaller, and in an alloy it also counts how the atoms share the space.", "Our own script averages the atoms' charges, and gives any maximum of the density on a bond between two like atoms of a non-metal or metalloid to those atoms.", "The remaining notes are on the crystal's structure and ground state.", "In our tests on oxides, the gap in r²SCAN with a U missed measured ones by 0.5 eV on average, and was about as often too wide as too narrow.", "r²SCAN+U can choose the wrong magnetic order, or give one to a crystal that really has none."], "caution": "The crystal's structure or ground state is in some doubt; see the notes after the results.", "structure": {"cell": {"a": 9.542, "b": 9.007, "c": 5.172, "beta": 99.07}, "sites": [["Fe", "4e", 0, 0.0876, 0.25], ["Ga", "8f", 0.1884, 0.4087, 0.303], ["V", "4e", 0, 0.7384, 0.25], ["O", "8f", 0.1009, 0.2643, 0.084], ["O", "8f", 0.1164, 0.0982, 0.6418], ["O", "8f", 0.1345, 0.4141, 0.6315]], "relaxed_in": "r²SCAN+U (U = 2.5 eV on Fe and 1 eV on V)", "starting_structure": "a calculated one from the Alexandria database"}, "values": {"mean_charges_e": {"Fe": 1.5, "Ga": 1.94, "V": 2.25, "O": -1.27}, "charges_of_unlike_sites_e": {"O1": -1.22, "O2": -1.31, "O3": -1.3}, "mean_basin_volumes_Å3": {"Fe": 9.4, "Ga": 8.6, "V": 6.9, "O": 12.7}}, "ground_state": {"method": "r²SCAN+U", "program": "our DFT code", "energy_above_hull_meV_per_atom": 43, "magnetic_order": "antiferromagnetic", "kind_of_order_is_decided_in_this_method": false}, "notes_on_the_results": {"notes": ["The remaining notes are on the crystal's structure and ground state.", "The magnetic order is undecided, since the lowest states are too close to rank with confidence.", "The gap depends on the order: in r²SCAN+U and on the same k-points, another state, with a net moment of 5.0 μB per formula unit, has a gap that is 0.09 eV narrower."]}, "run_times": {"this_property": ["Our DFT code, r²SCAN+U single point with Bader charges (40 atoms, 96 k-points, spin-polarised): 88 s on 16 vCPUs (AMD EPYC)."]}}